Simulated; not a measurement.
{"formula": "Nb2Ni3Si", "space_group": "P6_3/mmc", "property": "orbital make-up of the electronic states", "method": {"name": "r²SCAN, with Löwdin's projections of the states", "program": "our DFT code", "known_error": "In our tests on 61 crystals, our DFT code and VASP agreed within 0.05 eV on a centre and 1 point on a share nine times in ten, but another choice of orbitals often changes a share by 10 to 60% of itself, and typically moves a centre by 0.1 eV, or by 0.3 for an early metal's d and 0.7 for a metal's p."}, "notes": ["Our DFT code projects the states on free atoms' orbitals, made orthogonal by Löwdin's method, and our own script averages over energy, so counts and shares are approximate.", "A shell's centre is the mean energy of the middle 80% of its filled states, over all its element's atoms, and its marks are the means around their 10% and 90% points. Its count includes its share of the bonds, so a formally empty shell has one too.", "Energies are from the Fermi level, and states are counted down to −12 eV, or −17 for Nb 4d and Si 3p. A shell may have gaps between its marks, so its centre is a mean and needn't be a level. Weight in a distant band can pull a mark far out, and the centre too.", "Densities of states are of both spins, and are converged to about 5%, except beside narrow peaks and in dips. Those at the Fermi level are averaged over about 0.1 eV, so beside a steep edge they take in its tail.", "The rest of the states lies in shells that aren't named, such as most elements' outer s, or in no orbital, as between the atoms. Most metals' empty p shells aren't projected on, so their neighbours' counts and shares take in part of that weight.", "The remaining notes are on the crystal's structure and ground state.", "r²SCAN can give a metal moments that are too large, or that the real one lacks, and can choose the wrong order."], "structure": {"cell": {"a": 4.848, "c": 7.624}, "sites": [["Nb", "4f", "1/3", "2/3", 0.0632], ["Ni", "6h", 0.8314, 0.6628, 0.25], ["Si", "2a", 0, 0, 0]], "relaxed_in": "r²SCAN", "starting_structure": "a calculated one from the Materials Project"}, "values": {"filled_shells": {"Nb 4d": {"electrons_per_atom": 4.3, "centre_eV": -2.47, "lower_mark_eV": -5.3, "upper_mark_eV": -0.4}, "Ni 3d": {"electrons_per_atom": 8.8, "centre_eV": -2.5, "lower_mark_eV": -4.2, "upper_mark_eV": -0.9}, "Si 3p": {"electrons_per_atom": 3.1, "centre_eV": -4.25, "lower_mark_eV": -6.5, "upper_mark_eV": -1.1}}, "states_at_the_fermi_level_per_eV_per_atom": 0.59, "mean_states_per_eV_per_atom_in_ranges_from_the_fermi_level": {"−1.5 to 0 eV": 1.09, "−0.3 to 0 eV": 0.74, "0 to 0.3 eV": 0.58, "0 to 1.5 eV": 0.63}, "shares_at_the_fermi_level_percent": {"Nb 4d": 47, "Ni 3d": 35, "Si 3p": 5, "the rest": 13}, "states_at_the_fermi_level_per_eV_per_atom_of_its_element": {"Nb 4d": 0.82, "Ni 3d": 0.41, "Si 3p": 0.19}}, "ground_state": {"method": "r²SCAN", "program": "our DFT code", "energy_above_hull_meV_per_atom": 9, "magnetic_order": "ferromagnetic"}, "notes_on_the_results": {"notes": ["Within 1.5 eV of the Fermi level the density of states, per eV and atom and averaged over about 0.1 eV, is highest (1.58) at −1.25 eV. Within 1.5 eV of the Fermi level it is lowest (0.33) at +1.20 eV."]}, "run_times": {"this_property": ["Our DFT code, r²SCAN single point with density of states (12 atoms, 405 k-points, 2,304-point k-mesh for the density of states, spin-polarised): 38 s on 16 vCPUs (AMD EPYC)."]}}